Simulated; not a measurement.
{"formula": "Ca6CuZn2", "space_group": "Immm", "property": "plasma frequency and Fermi velocity", "method": {"name": "r²SCAN", "program": "The DFT code and BoltzTraP2 26.3.1", "known_error": "In our tests on 28 metals, its plasma frequencies missed the measured ones by 13% in the median and were mostly too high, most of all in the magnets Fe and FeSn, at 1.7 and 2.6 times the measured."}, "notes": ["BoltzTraP2 interpolated the bands from 3187 irreducible k-points. The sums over the Fermi surface are at 300 K, without spin–orbit coupling. The plasma frequency is Drude's, unscreened. All electrons are taken to have one mean free path λ, which isn't calculated. Correlations that make electrons heavier are left out.", "These are the figures of the magnetic order that is given, and can change much with that order."], "caution": "The crystal's structure or ground state is in some doubt; see the notes after the results.", "structure": {"cell": {"a": 10.228, "b": 10.103, "c": 10.632}, "sites": [["Ca", "8l", 0, 0.3104, 0.3349], ["Ca", "8m", 0.1846, 0, 0.2578], ["Ca", "8n", 0.1715, 0.2629, 0], ["Cu", "2a", 0, 0, 0], ["Cu", "2c", 0.5, 0.5, 0], ["Zn", "4e", 0.326, 0, 0], ["Zn", "4j", 0.5, 0, 0.3852]], "relaxed_in": "r²SCAN", "starting_structure": "a calculated one from the Alexandria database"}, "values": {"plasma_frequency_eV": 2.4, "rms_fermi_velocity_1e5_m_per_s": 3.04, "resistivity_times_mean_free_path_1e-16_ohm_m2": 28.7, "lowest_plasma_frequency_eV": 2.16, "highest_plasma_frequency_eV": 2.78, "resistivity_times_mean_free_path_along_best_axis_1e-16_ohm_m2": 24.0, "resistivity_times_mean_free_path_along_worst_axis_1e-16_ohm_m2": 32.8, "spin_polarisation_of_current_percent": 4}, "ground_state": {"method": "r²SCAN", "program": "dft", "energy_above_hull_meV_per_atom": 74, "magnetic_order": "ferromagnetic"}, "notes_on_the_results": {"notes": ["The plasma frequency is 2.78 eV along a, 2.23 along b and 2.16 along c, with a root mean square of 2.40.", "The resistivity times λ is 24.0 × 10⁻¹⁶ Ω m² along a, 31.1 along b and 32.8 along c, with a harmonic mean of 28.7.", "The mean plasma frequency is 1.73 eV for the majority spin and 1.67 eV for the minority spin, which add in squares. In these sums the two spins have 0.38 and 0.35 states per eV and atom, with root-mean-square velocities of 3.02 and 3.06 × 10⁵ m/s. With one relaxation time, the current's spin polarisation is 4%, in favour of the majority spin.", "The remaining notes are on the crystal's structure and ground state.", "DFT often gives a metal weak moments that the real one lacks, so this one's may not be real."]}, "run_times": {"this_property": ["r²SCAN single point with band energies, 17 runs (18 atoms, 192 k-points, spin-polarised): from 87 s (bands at 38 k-points) to 4.8 min (bands at 320 k-points) on 16 vCPUs, summing to 57 min.", "BoltzTraP2, band interpolation and Boltzmann transport, 5 runs (18 atoms, 23 bands): from 3 s (38 irreducible k-points) to 10 s (1,136 irreducible k-points) on 4 vCPUs (AMD EPYC), summing to 23 s.", "BoltzTraP2, band interpolation and Boltzmann transport (18 atoms, 23 bands, 3,187 irreducible k-points): 32 s on 32 vCPUs (AMD EPYC).", "Together these used 15 vCPU-hours."]}}